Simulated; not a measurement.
{"fragment": "NH2", "formula": "H2N", "covered_by": "N*, 9 in the cell, or 5.9 a nm²", "face": "NbSi₂(10-12)", "about": "Part of a network of reactions for the thermal atomic layer deposition of NbSi2 on itself. The slab was cut from the crystal at rev-vdW-DF2's lattice (a = 4.810, c = 6.607 Å), and is 7.6 Å thick, with its lowest 52% of atoms held and Si outermost. In rev-vdW-DF2 it had the lowest surface energy, by only 1 to 3%, of 24 endings of 6 low-index faces that aren't polar, each in its smallest cell, at chemical potentials midway between those of the film's equilibria with its two neighbouring solids. In rev-vdW-DF2's tests of this slab with Cl, CO and an adatom, a finer k-mesh than the energies' moved an energy of adsorption by up to 0.006 eV (0.5%), a wider cell (where the site was the same) by 0.01 eV (1.0%), and more held layers by 0.03 eV (2.5%), where the percentages are of those energies' mean size.", "method": "Plane-wave PAW DFT in our DFT code. rev-vdW-DF2 made the structures and vibrations, from starts that learned potentials proposed, and r²SCAN+rVV10, optB88-vdW and RPBE are single points on those structures. optB88-vdW is close kin to rev-vdW-DF2, so their agreement shows little. RPBE has no dispersion, so it binds large fragments too weakly, to the slab and to each other. A star marks what is adsorbed. Energies are electronic, with no zero-point energy unless they say so. PET-MAD ran with D3 dispersion. The slab is Nb27Si60, with its lowest 45 atoms held, in a cell of 1.53 nm² by 22.5 Å, with a dipole correction. Its k-mesh is 2×2 shifted for structures and 3×3 shifted for energies, which are extrapolated from a Gaussian smearing of 0.2 eV. Each energy had a search for lower electronic states. rev-vdW-DF2's also tested for a magnet, and the other methods have spin only where it found one. In a bond or a structure the slab's atoms are marked (s) and the layer's (l), and z is from the slab's highest atom under the layer alone. Atoms count as bonded within 1.22 times the sum of their covalent radii plus 0.1 Å, and hollows of different stacking aren't told apart. Wavenumbers are with the slab held still, so by the reduced mass the stretch of a bond to one of its atoms is too low, by up to about half where that atom is much the lighter. The layer is held still too, so the stretch of a heavy atom's bond to one of its light atoms can be several times too low. The layer's copies are spectators, and whatever the equation names is added to them. Every structure has that same count, which stay whole on the slab but are arranged anew, and its energy is taken against the layer alone, as its own search arranged it, which needn't be the lowest way. What is added can squeeze the spectators into the rest of a small cell, which can cost more than on a wide face at this coverage. Only a metal atom that is added, bare or in a complex, may bond to spectators, and not if one of its ligands is their like. Any other bond to one counts as another species, and so as another step. Whether such a layer would form, or last at a process's temperature, isn't tested here.", "the_layer_alone_in_rev-vdW-DF2": {"copies_by_their_bonds": {"N to 2 Nb and 1 Si": 4, "N to 1 Nb and 2 Si": 3, "N to 1 Nb and 3 Si": 2}, "it_rebuilds_the_face": "It moves atoms of the slab by up to about 1.0 Å."}, "known_errors": ["Against 9 binding energies of H, O and small molecules on Ru, Rh and Ir, derived from measurements, the mean absolute error was 0.33 eV (29% of the mean size) in rev-vdW-DF2, 0.49 (43%) in r²SCAN+rVV10, 0.33 (29%) in optB88-vdW and 0.29 (25%) in RPBE. In rev-vdW-DF2, all of them were too strong. RPBE's error is mostly that of NH₃ and two alkanes, which it binds too weakly or not at all. In rev-vdW-DF2, 7 differences between them of over 0.2 eV (0.61 on average) were 25% off, and 100% had the right sign. So rev-vdW-DF2 missed our pass mark (0.2 eV and 25%, with differences under 50% off and 85% right in sign). Trends between faces are barely tested. No measured case had a halogen, a precursor or a large ligand, or was on Mo or a compound.", "That check is of clean faces. Among spectators only two values were checked, water's binding among O on Ru and CO's barrier to burning among O on Rh (with 0.44 of a layer, against the measured 0.5), and the mean absolute error was 0.18 eV (20% of the mean size) in rev-vdW-DF2, 0.33 (37%) in r²SCAN+rVV10, 0.18 (21%) in optB88-vdW and 0.27 (30%) in RPBE. These are too few for a pass.", "A lower arrangement may exist. A fragment that is no step's reactant has seldom had such a start.", "Of 161 random states and tops on covered faces, a search twice as long from another seed found one lower by over 0.1 eV for 29 (18%), by 1.12 eV at most, and only a higher one for 25. It found one for 1 of the 2 that had none.", "In 14 random cases with no spin in the narrower cells, VASP's r²SCAN+rVV10 gave the saddles' heights over their two ends within 0.008 eV of this program's on average (1.0% of their mean size), and 0.04 eV at worst."], "search": "The learned potential PET-MAD relaxed 118 starts, and then 64 changes to the lowest. Some were set aside, as it bonded to a spectator (2 starts). Another learned potential relaxed the lowest again. DFT relaxed 4 of the proposed structures.", "reaction": "NH3(g) → NH2* + 0.5 H2(g)", "its_energy_eV": {"covered": {"rev-vdW-DF2": -1.21, "r²SCAN+rVV10": -1.33, "optB88-vdW": -1.24, "RPBE": -0.71, "range": "0.62 eV, 55% of their mean size (0.12 eV without RPBE)", "signs": "agree"}, "clean": {"rev-vdW-DF2": -1.27, "r²SCAN+rVV10": -1.39, "optB88-vdW": -1.29, "RPBE": -0.79}}, "rise_from_the_clean_face_eV": {"rev-vdW-DF2": 0.06, "r²SCAN+rVV10": 0.06, "optB88-vdW": 0.05, "RPBE": 0.09, "range": "0.04 eV, of values near zero (0.01 eV without RPBE)", "signs": "agree"}, "in_rev-vdW-DF2": {"bonded": "N to 1 Nb and 1 Si", "bonded_on_the_clean_face": "N to 1 Nb and 1 Si", "bonds_to_the_slab_Å": {"N1–Si(s)": [1.78], "N1–Nb(s)": [2.38]}, "own_bonds_Å": {"N1–H2": 1.02, "N1–H3": 1.02}, "bader_charge_e": -0.69, "bader_charges_e": {"N1": -1.48, "H2": 0.39, "H3": 0.4}, "work_function_eV": {"the_layer_alone": 4.83, "with_it": 4.5}, "wavenumbers_cm-1": "175 292 552 589 677 768 1511 3358 3462", "to_the_nearest_spectators_Å": ["N1–N(l) 2.77", "H3–N(l) 3.32", "H2–N(l) 4.10"], "structure_Å": "N1 0.00 0.00 0.60; H2 0.45 -0.59 1.30; H3 -0.26 0.90 1.01; Nb(s) 1.35 0.53 -1.29; Si(s) -1.09 -0.81 -0.56; N(l) 1.33 2.27 -0.29; N(l) -1.74 3.29 -0.76; N(l) 3.62 -2.66 -0.27"}, "notes_on_the_results": {"doubts": ["NH2*, with the layer, moves an atom of the slab by about 1.05 Å, so it doesn't simply lie on the face as that was cut."]}, "run_times": ["a search for a fragment's layers with the learned potential PET-MAD (111 atoms): 4,624 s on 16 vCPUs (AMD EPYC).", "anneals by molecular dynamics, and relaxations with a learned potential, and not DFT (96 atoms): 136 s on one shared H100.", "relaxations with a learned potential, and not DFT, 2 runs (96 to 99 atoms): 1 to 2 s each on one shared H100.", "rev-vdW-DF2 relaxation of a slab in our DFT code, 8 runs (96 to 99 atoms): 64 to 128 s each on 16 vCPUs (AMD EPYC).", "rev-vdW-DF2 single point on a slab in our DFT code, with a search for lower electronic states, 3 runs (96 to 99 atoms): 25 to 306 s each on 16 vCPUs (AMD EPYC, Intel Xeon).", "a search for a fragment's poses with the learned potential PET-MAD (90 atoms): 278 s on 16 vCPUs (Intel Xeon).", "a search for a fragment's poses among spectators with the learned potential PET-MAD (99 atoms): 681 s on 16 vCPUs (Intel Xeon).", "r²SCAN+rVV10 single point on a slab in our DFT code, with a search for lower electronic states, 2 runs (96 to 99 atoms): 185 to 190 s each on 16 vCPUs (AMD EPYC, Intel Xeon).", "optB88-vdW single point on a slab in our DFT code, with a search for lower electronic states, 2 runs (96 to 99 atoms): 75 to 80 s each on 16 vCPUs (AMD EPYC, Intel Xeon).", "RPBE single point on a slab in our DFT code, with a search for lower electronic states, 2 runs (96 to 99 atoms): 39 to 56 s each on 16 vCPUs (AMD EPYC).", "rev-vdW-DF2 force constants of an adsorbate by finite differences in our DFT code (99 atoms): 865 s on 16 vCPUs (Intel Xeon)."]}